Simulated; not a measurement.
{"formula": "Ba3Sr5Mo8O24", "space_group": "P222", "property": "orbital make-up of the electronic states", "method": {"name": "r²SCAN+U (U = 2.7 eV on Mo), with Löwdin's projections of the states", "program": "our DFT code", "known_error": "In our tests on eleven compounds of Cr to Ni, VASP's U, which acts on other orbitals than our DFT code's, gave the d states 1 to 9 points more of the valence edge, in one made the lowest empty state another band's, and moved the d states' centre up by up to 0.4 eV and the anion's p down by up to 0.6 in the five where those were compared, while another choice of orbitals often changes a share by 10 to 60% of itself."}, "notes": ["Our DFT code projects the states on free atoms' orbitals, made orthogonal by Löwdin's method, and our own script averages over energy, so counts and shares are approximate.", "A shell's centre is the mean energy of the middle 80% of its filled states, over all its element's atoms, and its marks are the means around their 10% and 90% points. Its count includes its share of the bonds, so a formally empty shell has one too.", "What a shell has below the lowest energy that is counted, as in the 2s bands of N, O and F, is left out, so its count can be short.", "Energies are from the valence-band top, and states are counted down to −12 eV, or −17 for Ba 5p. A shell may have gaps between its marks, so its centre is a mean and needn't be a level. Weight in a distant band can pull a mark far out, and the centre too.", "The U lowers the filled states of the shell that it acts on and raises the empty ones, so these figures depend on its size.", "The shares of the highest filled and the lowest empty state are means over any states that are degenerate with them. Those within 0.3 eV can differ, since a flatter band nearby can outweigh that state.", "The rest of the states lies in shells that aren't named, such as most elements' outer s, or in no orbital, as between the atoms. Most metals' empty p shells aren't projected on, so their neighbours' counts and shares take in part of that weight.", "The empty d shells of Ba and Sr are projected on for the shares, and not for the counts.", "The d shells of Ba and Sr are wide enough to take in part of the neighbours' states, so their weight in the filled states can be too high.", "These states are calculated without spin–orbit coupling, which would split Ba 5p.", "The remaining notes are on the crystal's structure and ground state.", "The gap in r²SCAN+U may be too narrow, but a U on Mo or W can also open a gap in a crystal that is really a metal.", "r²SCAN+U can choose the wrong magnetic order, or give one to a crystal that really has none.", "With a U, an order of the d orbitals can distort a crystal far more than it really does."], "caution": "The crystal's structure or ground state is in some doubt; see the notes after the results.", "structure": {"cell": {"a": 7.925, "b": 8.153, "c": 8.157}, "sites": [["Ba", "1a", 0, 0, 0], ["Ba", "1b", 0.5, 0, 0], ["Ba", "1c", 0, 0.5, 0], ["Sr", "1d", 0, 0, 0.5], ["Sr", "1e", 0.5, 0.5, 0], ["Sr", "1f", 0.5, 0, 0.5], ["Sr", "1g", 0, 0.5, 0.5], ["Sr", "1h", 0.5, 0.5, 0.5], ["Mo", "4u", 0.251, 0.2513, 0.2529], ["Mo", "4u", 0.2507, 0.2512, 0.747], ["O", "4u", 0.0003, 0.2632, 0.7501], ["O", "4u", 0.2382, 0.0045, 0.7313], ["O", "4u", 0.2433, 0.2653, 0.496], ["O", "4u", 0.2577, 0.2449, 0.0052], ["O", "4u", 0.2686, 0.4953, 0.7575], ["O", "4u", 0.4998, 0.2376, 0.2622]], "relaxed_in": "r²SCAN+U (U = 2.7 eV on Mo)", "starting_structure": "a guess, made by putting other elements into another crystal's structure, and relaxing or resizing it with learned potentials"}, "values": {"filled_shells": {"Ba 5p": {"electrons_per_atom": 5.9, "centre_eV": -12.45, "lower_mark_eV": -12.7, "upper_mark_eV": -10.8}, "Mo 4d": {"electrons_per_atom": 3.8, "centre_eV": -4.36, "lower_mark_eV": -6.7, "upper_mark_eV": -0.6}, "O 2p": {"electrons_per_atom": 5.1, "centre_eV": -4.27, "lower_mark_eV": -6.4, "upper_mark_eV": -2.3}}, "shares_within_0.3_eV_of_the_valence_band_top_percent": {"Mo 4d": 49, "O 2p": 47, "Sr 4d": 2, "Ba 5d": 1, "the rest": 2}, "shares_within_0.3_eV_of_the_conduction_band_bottom_percent": {"Mo 4d": 69, "O 2p": 25, "Sr 4d": 2, "Ba 5d": 1, "the rest": 3}, "shares_of_the_highest_filled_state_percent": {"O 2p": 53, "Mo 4d": 45, "the rest": 2}, "shares_of_the_lowest_empty_state_percent": {"Mo 4d": 74, "O 2p": 22, "Sr 4d": 2, "Ba 5d": 1, "the rest": 2}}, "ground_state": {"method": "r²SCAN+U", "program": "our DFT code", "energy_above_hull_meV_per_atom": 7, "magnetic_order": "antiferromagnetic"}, "notes_on_the_results": {"notes": ["The highest energy at which Ba 5p holds most of the states is −12.18 eV, and the next band begins 4.50 eV above that.", "The remaining notes are on the crystal's structure and ground state.", "The crystal's structure is within 0.1 Å of space group Pmmm.", "The crystal's relaxation began in space group P4/mmm with 40 atoms in the primitive cell, and didn't keep that symmetry.", "The electrons with a U may settle in several states, and this is the lowest that a search found in this cell."]}, "run_times": {"this_property": ["Our DFT code, r²SCAN+U single point with density of states, 2 runs (40 atoms, 4×4×4 k-mesh, 7×7×7 k-mesh for the density of states, spin-polarised): 12 to 15 min each on 16 vCPUs (AMD EPYC).", "Of these, the runs added for the analysis of the shells (methods run: r²SCAN+U) used 3.2 vCPU-hours.", "Of these, the runs added for the analysis of the band edges (methods run: r²SCAN+U) used 3.9 vCPU-hours.", "A calculation may also rest on runs that weren't added for it."]}}